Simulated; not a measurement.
{"formula": "K2NaPdF6", "space_group": "I4/mmm", "property": "magnetic ground state among collinear orders", "method": {"name": "r²SCAN", "program": "dft", "known_error": "On insulators without a U in our tests, it told rightly whether a magnet has a net moment or is an antiferromagnet in 124 of 135, missed measured ordered moments by 0.4 μB on average, and gave an order to 9 of 22 that really have none. Its competing phases and elements may have used any of our builds. Put on one zero, their energies agreed within 0.13 meV per atom in nine of ten, but about one magnetic run in fifty ended in another state."}, "notes": ["The moments are spins alone, and a site's is that within a sphere whose radius is about 0.4 of its atom's shortest bond.", "A label such as F1 counts that element's sites, in the structure's order."], "caution": "Some of these results are doubtful; see the notes after them.", "values": {"magnetic_order": "antiferromagnetic", "kind_of_order_is_decided_in_this_method": false, "net_moment_μB_per_formula_unit": 0.0, "site_moments_μB": {"Pd": [0.6, -0.6], "F1": [0.12, -0.12]}, "list_of_orders": [{"order": "the ground state's order (spins opposed in none of the Pd–Pd pairs at 5.86 Å and all at 6.01 Å)", "energy_meV_per_magnetic_atom": -0.7}, {"order": "spins opposed in half of the Pd–Pd pairs at 5.86 Å and half at 6.01 Å", "energy_meV_per_magnetic_atom": -0.6}, {"order": "spins opposed in all of the Pd–Pd pairs at 5.86 Å and half at 6.01 Å", "energy_meV_per_magnetic_atom": -0.5}, {"order": "parallel spins", "energy_meV_per_magnetic_atom": 0}]}, "structure": {"cell": {"a": 5.857, "c": 8.699}, "sites": [["K", "4d", 0, 0.5, 0.25], ["Na", "2a", 0, 0, 0], ["Pd", "2b", 0, 0, 0.5], ["F", "4e", 0, 0, 0.2516], ["F", "8h", 0.2641, 0.2641, 0]], "relaxed_in": "r²SCAN", "starting_structure": "a calculated one from the Materials Project"}, "ground_state": {"method": "r²SCAN", "program": "dft", "energy_above_hull_meV_per_atom": 0}, "notes_on_the_results": {"notes": ["By their coarse meshes of k-points, the list's energies can be several meV off.", "The lowest orders that were compared lie within 1 meV per magnetic atom of each other, so in this method the crystal would order only below about 10 K, if at all, unless other pairs of spins couple more strongly.", "Learned potentials relaxed some other structures of this formula and put them higher, and DFT didn't calculate them, so one may still be lower.", "The magnetic order is undecided, since the lowest states are too close to rank with confidence. One of them has a net moment of 1.0 μB per formula unit, and the values are for another. Spins are parallel out to 5.86 Å, and opposed in all of the Pd–Pd pairs at 6.01 Å and in none at 8.28 Å. The spins form alternating (001) layers, 4.3 Å apart.", "This is the lowest state found from five collinear starts. The list's distances and energies, per Pd, are from rougher runs with fewer k-points, on the structure relaxed from parallel spins. With the full k-points, and relaxed only where that promised a gain, this state lies 0.7 meV per Pd below parallel spins. Relaxing this order promised next to no gain, so its structure is the one to which the parallel start relaxed. In the rougher runs, an opposed order at −0.5 meV per Pd has a gap in r²SCAN that is 0.14 eV wider than parallel spins'. The list leaves out the state without moments, which lies at +386.", "Without a U, the gap in r²SCAN of a compound with moments on an open d shell can be several times too narrow."]}}